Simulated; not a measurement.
{"formula": "BaMg30NiO32", "space_group": "P4/mmm", "property": "Bader charges", "method": {"name": "r²SCAN+U (U = 2.4 eV on Ni), with Bader's analysis of the density", "program": "our DFT code", "known_error": "In our tests on over 100 crystals, our DFT code's and VASP's mean charges of an element differed by 0.01 e in the median, and by about 0.3 e at most, in perchlorates, where our DFT code's match a calculation with all the electrons."}, "notes": ["Sites are numbered by element in the order of the structure's list, and are given only where an element's atoms differ by 0.05 e or more.", "A Bader charge is not an oxidation state: in a salt it's usually smaller, and in an alloy it also counts how the atoms share the space.", "Our own script averages the atoms' charges, and gives any maximum of the density on a bond between two like atoms of a non-metal or metalloid to those atoms.", "The remaining notes are on the crystal's structure and ground state.", "In our tests on oxides of divalent Mn or Ni, the gap in r²SCAN with a U was mostly too narrow, by up to 1.8 eV.", "r²SCAN+U can choose the wrong magnetic order, or give one to a crystal that really has none."], "values": {"mean_charges_e": {"Ba": 1.35, "Mg": 1.74, "Ni": 1.25, "O": -1.72}, "charges_of_unlike_sites_e": {"O1": -1.57, "O2": -1.74, "O3": -1.74, "O4": -1.68, "O5": -1.68, "O6": -1.74, "O7": -1.74, "O8": -1.74}, "mean_basin_volumes_Å3": {"Ba": 18.0, "Mg": 4.6, "Ni": 8.6, "O": 14.3}}, "structure": {"cell": {"a": 8.545, "c": 8.532}, "sites": [["Ba", "1a", 0, 0, 0], ["Mg", "1c", 0.5, 0.5, 0], ["Mg", "1d", 0.5, 0.5, 0.5], ["Mg", "2e", 0, 0.5, 0.5], ["Mg", "2f", 0, 0.5, 0], ["Mg", "4j", 0.2571, 0.2571, 0], ["Mg", "4k", 0.2499, 0.2499, 0.5], ["Mg", "8s", 0.2571, 0, 0.2573], ["Mg", "8t", 0.2507, 0.5, 0.251], ["Ni", "1b", 0, 0, 0.5], ["O", "2g", 0, 0, 0.2776], ["O", "2h", 0.5, 0.5, 0.2516], ["O", "4i", 0, 0.5, 0.2555], ["O", "4l", 0.2785, 0, 0], ["O", "4m", 0.2571, 0, 0.5], ["O", "4n", 0.2556, 0.5, 0], ["O", "4o", 0.2515, 0.5, 0.5], ["O", "8r", 0.2494, 0.2494, 0.2498]], "relaxed_in": "r²SCAN+U (U = 2.4 eV on Ni)", "starting_structure": "a calculated one from the Materials Project"}, "ground_state": {"method": "r²SCAN+U", "program": "our DFT code", "energy_above_hull_meV_per_atom": 83, "magnetic_order": "antiferromagnetic"}, "notes_on_the_results": {"notes": ["The remaining notes are on the crystal's structure and ground state.", "The spins lie 8.5 Å or more apart and hardly couple, so they would be paramagnetic at all but the lowest temperatures."]}, "run_times": {"this_property": ["Our DFT code, r²SCAN+U single point with Bader charges (128 atoms, 3×3×3 k-mesh, spin-polarised): 2.7 min on 16 vCPUs (Intel Xeon)."]}}